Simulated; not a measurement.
{"formula": "MgTe", "space_group": "P6_3/mmc", "property": "doping limits", "method": {"name": "r²SCAN+rVV10 supercells of the charged native defects, at one k-point, corrected for their size, and set against HSE06's band edges", "program": "VASP 6.6.1, with our DFT code for the band edges and the permittivity, and pydefect 0.10.1 for the correction", "known_error": "Where two crystals' limits differed by 0.75 eV or more, the one with the lower value had reached the higher measured carrier density in 26 of 26 p-type pairs, mostly against three oxides, and 36 of 47 n-type ones, and in wide gaps the limits can be too hopeful by 0.7 eV or more."}, "notes": ["The limits are from vacancies of Mg and Te; interstitial Mg and Te; the antisites Te on Mg and Mg on Te. Net charges are in brackets, with any spin. With its electrons paired, each is taken at its usual charges, or, if it has none, at growing charges of both signs, up to one that is too great for it, and beyond 4 only as far as its ions' full charges lead. Unpaired electrons are tried where one of those states has a level for them. A listed state needn't be the defect's stable one anywhere in the gap, and at a high charge may include carriers that the host traps beside it. The supercell has 48 atoms, and its images lie 10.8 Å apart. There, at one mean-value k-point, away from Γ, VASP relaxed 27 defect structures with PBEsol, and then, with r²SCAN+rVV10, each defect's best at each charge that it held. A relaxation stops, often at its first step in the second functional, once it is predicted to gain under 4 meV more in the first or 8 meV in the second, and that gain is counted. One that runs out of steps may have up to 50 meV left. The size correction (after Kumagai and Oba) uses a static permittivity of 16.5 to 19.9 by axis.", "A limit is the Fermi level at which the first of these native defects costs nothing, and says nothing of whether a dopant dissolves or is shallow.", "The remaining notes are on the crystal's structure and ground state.", "The gap in r²SCAN+rVV10 is typically 20 to 30% too narrow, by our tests.", "With spin–orbit coupling a gap in r²SCAN+rVV10 is usually too narrow, so it needn't be nearer the real one than the gap without."], "caution": "The crystal's structure or ground state is in some doubt; see the notes after the results.", "structure": {"cell": {"a": 4.191, "c": 6.839}, "sites": [["Mg", "2a", 0, 0, 0], ["Te", "2c", "1/3", "2/3", 0.25]], "relaxed_in": "r²SCAN+rVV10", "starting_structure": "a calculated one from the Open Quantum Materials Database"}, "values": {"host_band_gap_eV": 1.51, "p_type_limit_above_valence_band_eV": -0.37, "n_type_limit_below_conduction_band_eV": -0.55, "growth_for_these_limits": "the best for each doping"}, "ground_state": {"method": "r²SCAN+rVV10", "program": "our DFT code", "energy_above_hull_meV_per_atom": 23, "magnetic_order": "none"}, "notes_on_the_results": {"notes": ["Aligned by the mean electrostatic potential, HSE06's valence-band top lies 0.25 eV below r²SCAN+rVV10's, and its conduction-band bottom 0.09 eV below r²SCAN+rVV10's, whose gap is 1.34 eV with the supercell's settings. These values leave out spin–orbit coupling, which narrows the ground state's gap by 0.25 eV. The chemical potentials are bounded by the crystal's competing phases, calculated in our DFT code with r²SCAN+rVV10 at 0 K. Any lower form of its own formula is ignored.", "p-type limit: −0.37 eV, counted from the valence-band top into the gap, and so inside the band. Only with the Fermi level there would Te on Mg (2+), interstitial Mg (2+) and the Te vacancy (2+) cost nothing. This is in the growth that favours p-type doping most, with chemical potentials, counted from the elements at 0 K, of −1.75 eV for Mg and −0.27 eV for Te.", "In that growth, with the Fermi level at the valence-band top, the formation energies, in the order in which the donors would pin it, are 0.75 eV for Te on Mg (2+), 0.75 eV for interstitial Mg (2+), 0.76 eV for the Te vacancy (2+), 2.49 eV for Mg on Te (4+), 2.62 eV for Mg on Te (3+, spin 1/2), 1.64 eV for Te on Mg (+, spin 1/2), 3.35 eV for Mg on Te (2+), 2.14 eV for the Te vacancy (+, spin 1/2) and 4.64 eV for Mg on Te (+, spin 1/2). Te on Mg (2+) has 6 Te at 2.97 to 3.01 Å and 2 Mg at 3.53 Å, where Mg had 6 Te at 2.96 Å and 2 Mg at 3.42 Å.", "n-type limit: −0.55 eV, counted from the conduction-band bottom into the gap, and so inside the band. Only with the Fermi level there would the Mg vacancy (2−) cost nothing. This is in the growth that favours n-type doping most, with chemical potentials, counted from the elements at 0 K, of 0.00 eV for Mg and −2.01 eV for Te, in equilibrium with elemental Mg.", "In that growth, with the Fermi level at the conduction-band bottom, the formation energies, in the order in which the acceptors would pin it, are 1.09 eV for the Mg vacancy (2−), 6.27 eV for Mg on Te (4−), 3.28 eV for the Te vacancy (2−), 4.99 eV for Mg on Te (3−, spin 1/2), 4.28 eV for Mg on Te (2−), 2.56 eV for the Te vacancy (−, spin 1/2), 6.27 eV for interstitial Te (2−), 3.32 eV for Mg on Te (−, spin 3/2) and 5.41 eV for interstitial Te (−, spin 1/2). Where a defect costs more at a greater charge, by these energies it never takes that charge with the Fermi level in the gap. Around the Mg vacancy (2−), its 6 nearest Te (at first 2.96 Å away) move about 0.05 Å outwards, and its 2 nearest Mg (at first 3.42 Å away) move about 0.2 Å inwards.", "Te on Mg (4+) and Te on Mg (3+) are left out, since each doesn't hold that charge here, and takes electrons from the valence band or from distant atoms. Whether a defect holds a charge was tested only in PBEsol or r²SCAN, so a state that is left out might be held with the Fermi level between r²SCAN's band edge and HSE06's. The p-type limit lies beyond r²SCAN's own band edge, so such a state could pin the Fermi level sooner. A hole or an electron in a wide orbital that is made of a band's own states is taken to move with that band's edge from r²SCAN to HSE06. The formation energies above include that change, which is −0.17 eV for Mg on Te (4−) and −0.17 eV for Mg on Te (3−, spin 1/2).", "The remaining notes are on the crystal's structure and ground state.", "The crystal lies 23 meV per atom above another structure of this formula, a measured one (COD 1538744) in space group P6_3mc."]}, "run_times": {"this_property": ["Our DFT code, r²SCAN single point, 2 runs (4 atoms): 4 s (144 k-points) and 6 s (486 k-points) on 4 vCPUs (AMD EPYC).", "Our DFT code, r²SCAN single point with band energies, 3 runs (4 atoms): from 3 s (144 k-points, bands at 21 k-points) to 7 s (144 k-points, bands at 65 k-points) on 4 vCPUs (AMD EPYC), summing to 15 s.", "Our DFT code, HSE06 single point with band energies (4 atoms, 196 k-points, bands at 2 k-points): 23 s on 16 vCPUs (AMD EPYC).", "Our DFT code, r²SCAN DFPT Γ-point phonons, permittivity and Born charges with their ground state (4 atoms, 196 k-points, 600-point k-mesh for the density and further k-points of its own for the field's response): 49 s on 4 vCPUs (AMD EPYC).", "pydefect, finite-size charge corrections, 46 runs: 2 to 4 s each on 4 vCPUs, summing to 1.8 min.", "Its runs, timed or not, include those on the perfect crystal, and any on an element, but not those behind its hull of competing phases."]}}